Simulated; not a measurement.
{"formula": "Cd2P3I", "space_group": "C2/c", "property": "relaxed structure and formation energy", "method": {"name": "r²SCAN", "program": "dft", "known_error": "On compounds other than oxides and halides in our tests, it missed measured formation enthalpies by 0.06 eV per atom and volumes by 1.6% on average. Its competing phases and elements may have used any of our builds. Put on one zero, their energies agreed within 0.13 meV per atom in nine of ten, but about one magnetic run in fifty ended in another state."}, "notes": ["A learned potential took the relaxation's first steps, and DFT finished it. No distortion of lower symmetry was looked for, except any that an order of spins or orbitals brings, so the crystal may be unstable against one.", "The values with spin–orbit coupling rest on a further run, with no atom moved. All the others leave it out.", "The hull is built from a list of measured and predicted phases of these elements, in the same method. Most of those were relaxed by a learned potential and then loosely by DFT, which in a few left the potential's cell as it was.", "A label such as P1 counts that element's sites, in the structure's order.", "Our list of phases has no other structure of this formula, so none was compared.", "The gap in r²SCAN is typically 20 to 30% too narrow, by our tests."], "structure": {"cell": {"a": 8.319, "b": 9.355, "c": 7.582, "beta": 99.58}, "sites": [["Cd", "8f", 0.2485, 0.1424, 0.2205], ["P", "4e", 0, 0.305, 0.25], ["P", "8f", 0.1106, 0.4545, 0.4612], ["I", "4e", 0, 0.8788, 0.25]], "relaxed_in": "r²SCAN", "before_relaxation": {"source": "a calculated one from the Materials Project", "space_group": "C2/c", "cell": {"a": 8.389, "b": 9.424, "c": 7.642, "beta": 99.48}, "sites": [["Cd", "8f", 0.2491, 0.144, 0.2187], ["P", "4e", 0, 0.3061, 0.25], ["P", "8f", 0.1093, 0.4554, 0.4585], ["I", "4e", 0, 0.8805, 0.25]]}}, "values": {"formation_energy_eV_per_atom": -0.331, "energy_above_hull_meV_per_atom": 4, "cohesive_energy_eV_per_atom": 2.59, "band_gap_eV": 1.41, "gap_is_direct": false, "least_direct_gap_eV": 1.89, "density_g_per_cm3": 5.08, "volume_Å3_per_atom": 24.24, "magnetic_order": "none", "formation_energy_with_spin_orbit_eV_per_atom": -0.326, "band_gap_with_spin_orbit_eV": 1.41, "least_direct_gap_with_spin_orbit_eV": 1.87, "dimensions_of_bonding": 3, "is_polar": false, "nearest_neighbours_Å": {"P–P": 2.19, "Cd–P": 2.61, "Cd–I": 3.03}, "neighbours": {"Cd": "3 P (1 at 2.61, 1 at 2.63 and 1 at 2.66 Å) and 2 I at 3.03 and 3.25 Å [1 more I at 3.82 Å]", "P1": "2 P at 2.21 Å (101° apart) and 2 Cd at 2.61 Å", "P2": "2 P at 2.19 and 2.21 Å (100° apart) and 2 Cd at 2.63 and 2.66 Å", "I": "4 Cd (2 at 3.03 and 2 at 3.25 Å)"}, "shortest_distances_of_other_pairs_Å": {"Cd–Cd": 3.91}, "lowest_mixture_of_other_formulas": [{"formula": "CdP2", "space_group": "P4_12_12", "share_of_atoms": 0.75, "formation_energy_eV_per_atom": -0.203, "structure_is_from": "the Materials Project"}, {"formula": "CdI2", "space_group": "P6_3mc", "share_of_atoms": 0.25, "formation_energy_eV_per_atom": -0.728, "structure_is_from": "the Materials Project"}], "energy_above_that_mixture_meV_per_atom": 4}, "measured": ["Measured at an unlisted temperature, in space group Cc: a = 8.243 Å, b = 9.334 Å, c = 7.516 Å and β = 99.80° (Rebbah et al., Materials Research Bulletin, 1981; COD 1001295). The relaxed volume is 2.1% larger. The relaxed crystal is more symmetric than the measured one: its cell's shape differs by strains of up to 0.5%, and its atoms are displaced by up to 0.20 Å.", "Measured: band gap 1.74 eV (powder).", "Measured on Cd2P3I (Cc): band gap 1.83 eV.", "Measured on Cd2P3I (Cc): volume 23.74 Å³/atom (diffraction)."], "notes_on_the_results": {"notes": ["Through its 3 P and 2 I, Cd shares an edge with 1 Cd, and corners with 7 Cd (Cd–I/P–Cd 86 to 172°).", "The formation energy is relative to hcp Cd, black P (measured enthalpies usually start from red P or else from white P, which lies higher) and solid I₂.", "The relaxed crystal is itself among the listed phases, one from the Materials Project, and the Materials Project or the COD lists a sample in its space group.", "No moments survive from a start with parallel spins.", "The band gap is indirect, from a point near k = (0.74, 0, −0.22) to a point near k = (0, 0.5, 0). The least direct gap lies at a point near k = (0, 0.44, 0). Here k is in the reciprocal axes of the conventional cell."]}, "run_times": {"relaxation_and_ground_state": ["The learned potential PET-MAD, first guess at the structure, which DFT may not use (12 atoms): 22 s on 4 vCPUs (AMD EPYC).", "r²SCAN single point, 3 runs (12 atoms): from 6 s (24 k-points) to 21 s (147 k-points) on 4 vCPUs (AMD EPYC), summing to 43 s.", "r²SCAN relaxation (12 atoms, 32 k-points, 5 steps): 19 s on 4 vCPUs (AMD EPYC).", "r²SCAN single point with band energies, 3 runs (12 atoms, 32 k-points): from 8 s (bands at 65 k-points) to 11 s (bands at 84 k-points) on 16 vCPUs (AMD EPYC), summing to 29 s.", "r²SCAN single point with band energies (12 atoms, 32 k-points, bands at 15 k-points): 9 s on 4 vCPUs (AMD EPYC).", "r²SCAN+SOC single point with band energies (12 atoms, 24 k-points, bands at 13 k-points): 13 s on 16 vCPUs (AMD EPYC).", "Together these used 17 vCPU-minutes."]}}